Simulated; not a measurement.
{"formula": "Sr4Nb2O9", "space_group": "P6_3/m", "property": "Seebeck coefficient against doping and temperature", "of": {"carriers": "holes"}, "method": {"name": "Boltzmann equation at a constant relaxation time, on HSE06's bands with spin–orbit coupling, as our own script fitted them to its levels and r²SCAN's", "program": "The DFT code and BoltzTraP2 26.3.1", "known_error": "In our only tests with gaps over 1 eV in r²SCAN, on three oxides and TiCoSb, whose gaps reach 2.2 eV, it fell short of all 14 measured coefficients, typically by a third. Our checks add no k-points between the lines that a note describes, so a value can occasionally be off by several times what they show, above all where many bands cross near an edge, as in a supercell."}, "notes": ["Each mass is that of one parabolic band with as many holes and the same conductivity or Seebeck coefficient.", "The values without an axis are for grains of all orientations side by side.", "While one sign of carrier conducts, the coefficient depends on how the relaxation time changes with energy, and not on its length. The second set of values has scattering in proportion to the density of states, which in doped crystals missed measurements by more, nearly always falling short, and sometimes had the wrong sign.", "Doping only moves the Fermi level in the static crystal's bands, which is crude at 10²¹ per cm³. Phonon drag and polarons are left out, and whether the crystal can be so doped or so heated isn't calculated.", "The remaining notes are on the crystal's structure and ground state.", "In a wide-gap oxide of Ti, V, Nb, Ta, Mo or W, the gap in r²SCAN is typically 0 to 15% below the measured edge of absorption, by our tests."], "caution": "Some of these results are doubtful; see the notes after them.", "values": {"net_doping_per_cm3": [1e+18, 1e+19, 1e+20, 1e+21], "seebeck_coefficient_microvolt_per_K": {"300 K": [744, 545, 347, 151], "600 K": [793, 595, 396, 196], "900 K": [825, 627, 428, 230]}, "seebeck_coefficient_with_scattering_by_density_of_states_microvolt_per_K": {"300 K": [698, 500, 303, 118], "600 K": [775, 576, 378, 183], "900 K": [813, 615, 416, 219]}, "seebeck_coefficient_by_axis_microvolt_per_K": {"a": {"300 K": [747, 549, 351, 154], "600 K": [794, 595, 397, 197], "900 K": [824, 626, 427, 228]}, "c": {"300 K": [null, null, null, null], "600 K": [null, null, null, null], "900 K": [null, null, null, null]}}, "conductivity_over_relaxation_time_1e18_per_ohm_m_s": {"300 K": [0.0066, 0.066, 0.65, 5.7], "600 K": [0.0039, 0.039, 0.39, 3.5], "900 K": [0.0028, 0.028, 0.27, 2.5]}, "conductivity_over_relaxation_time_by_axis_1e18_per_ohm_m_s": {"a": {"300 K": [0.0089, 0.088, 0.87, 7.8], "600 K": [0.0054, 0.054, 0.53, 4.8], "900 K": [0.0038, 0.038, 0.37, 3.5]}, "c": {"300 K": [null, null, null, null], "600 K": [null, null, null, null], "900 K": [null, null, null, null]}}, "fermi_level_below_the_valence_band_top_eV": {"300 K": [-0.17, -0.11, -0.05, 0.02], "600 K": [-0.39, -0.27, -0.15, -0.03], "900 K": [-0.63, -0.45, -0.28, -0.09]}, "conductivity_mass_in_electron_masses": {"300 K": [4.3, 4.3, 4.3, 5.0], "600 K": [7.2, 7.2, 7.2, 8.0], "900 K": [10, 10, 10, 11]}, "seebeck_mass_in_electron_masses": {"300 K": [6.9, 6.9, 6.9, 6.2], "600 K": [5.1, 5.1, 5.1, 4.7], "900 K": [4.4, 4.4, 4.3, 4.1]}, "highest_power_factor_over_relaxation_time_1e10_W_per_m_K2_s": {"300 K": 14, "600 K": 14, "900 K": 13}, "doping_at_that_power_factor_per_cm3": {"300 K": 7e+20, "600 K": 1e+21, "900 K": 1e+21}, "seebeck_coefficient_at_that_power_factor_microvolt_per_K": {"300 K": 187, "600 K": 196, "900 K": 230}, "gap_of_these_bands_eV": 5.41}, "structure": {"cell": {"a": 5.884, "c": 15.692}, "sites": [["Sr", "2a", 0, 0, 0.25], ["Sr", "2b", 0, 0, 0], ["Sr", "4f", "1/3", "2/3", 0.139], ["Nb", "4f", "1/3", "2/3", 0.6542], ["O", "6h", 0.448, 0.0375, 0.25], ["O", "12i", 0.0826, 0.3502, 0.6031]], "relaxed_in": "r²SCAN", "starting_structure": "a calculated one from the Alexandria database"}, "ground_state": {"method": "r²SCAN", "program": "dft", "energy_above_hull_meV_per_atom": 0, "magnetic_order": "none"}, "notes_on_the_results": {"notes": ["The bands are r²SCAN's, corrected by a fit to HSE06's own levels at 23 k-points. Near the edges the fit misses a point that is left out of it by about 4 meV, on average.", "The bands have a gap of 5.41 eV, against a gap of 4.34 eV in r²SCAN with spin–orbit coupling.", "The sums count the calculated bands' states within 1.2 eV of the band edges, with BoltzTraP2's limit on the Fermi function's argument (fd._FD_XMAX) set to 60. For the second set, our script finds the mean squared velocity at each energy in bins of 0.005 meV, on up to eight randomly shifted k-meshes.", "BoltzTraP2 interpolated the bands from 63 k-points that symmetry leaves distinct, and misses further points near the edges by about 3 meV. The crystal's lattice planes lie up to 15.7 Å apart, so each k-point near a band edge was put on a line of 12 across the zone, at right angles to those planes. As a check, the sums were repeated with lines of half as many, and with a Fourier series that is smoother from one line to the next, each time with other random shifts. That changes the given tables of Seebeck coefficients and conductivities by 2% or less, with a coefficient's size taken as at least 86 μV/K and at most 500. Any that it changes by over 5%, or doesn't give, is null, as is an axis's coefficient wherever its conductivity is. So is any mass or power factor that rests on one, or itself changes by over 10%, or whose best doping isn't settled.", "The highest power factor is sought among the dopings of 10¹⁷ to 10²¹ per cm³ that give the coefficient the carriers' own sign, and leave the Fermi level within 0.5 eV of the gap. At 600 and 900 K it is still rising at one of those limits."]}, "run_times": {"this_property": ["r²SCAN+SOC single point with band energies, 3 runs (30 atoms, 32 k-points): from 26 s (bands at 18 k-points) to 48 s (bands at 36 k-points) on 16 vCPUs, summing to 1.8 min.", "Gaussian-process model of a hybrid's correction to the bands, 2 runs: 1 s each on 4 vCPUs (Intel Xeon).", "HSE06+SOC single point with band energies, 3 runs (30 atoms, 18 k-points, light settings): from 2.2 min (bands at 5 k-points) to 3.4 min (bands at 6 k-points) on 32 vCPUs (AMD EPYC), summing to 8.2 min.", "r²SCAN+SOC single point with band energies (30 atoms, 32 k-points, bands at 51 k-points): 2.2 min on 16 vCPUs (Intel Xeon).", "BoltzTraP2, band interpolation and Boltzmann transport, 3 runs (30 atoms, 33 bands): from 24 s (36 irreducible k-points) to 28 s (63 irreducible k-points) on 4 vCPUs (AMD EPYC), summing to 79 s.", "Together these used 5.5 vCPU-hours."]}}